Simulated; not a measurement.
{"film": "amorphous InGaZnO₄ (cooled at 3 K/ps)", "defect": "an oxygen vacancy", "method": "Plane-wave PAW DFT in VASP 6.6.1, with the potentials In_d, Ga_d_GW, Zn, O and H, at 450 eV, in a periodic amorphous cell of about 72 metal atoms, made self-consistent at the one k-point (¼, ¼, ¼). Each run begins with a rough one in PBEsol, which in a charged cell gives a BRMIX warning, as it starts from neutral atoms. Every run is a single point at a structure that r²SCAN relaxed in our DFT code, in a cell that a learned potential had quenched. A defect's structure is a minimum from a search about one site. It needn't be the lowest there, nor its charge the stable one. The cell has one defect for about 100 O, and a uniform background cancels any charge. Its O are matched to the perfect film's by the least movement, which also names any vacant site, and a distance from the defect is from the nearest of that site and its H. r²SCAN and LAK are meta-GGAs, and HSE06 is a screened hybrid. A shift is a core electron's binding energy, as XPS sees it, less its element's mean in the perfect cell. An initial-state shift has no hole, and is that of the depth of r²SCAN's 1s level, for the metals too. A shift with the hole comes from the cost in total energy of taking an electron from one atom's O 1s, In 3d, Ga 2p or Zn 2p shell and out of the cell, while the valence electrons relax, without spin, and the atoms and the other core electrons are held. That cost less the 1s level's depth is set against its mean over eight O, or two atoms of that metal, drawn at random from the perfect cell, and the difference is added to the initial-state shift. A defect's cell is aligned with the perfect one on the levels of the half of the atoms that lie furthest from the defect. The atoms described are any hydroxyl's O, the nearest metal to any H on metal and, where electrons are trapped, the nearby metal or pair of metals whose spheres gain most s electrons in r²SCAN. Beside an H, those must also match the metals that hold the electrons in our DFT code. If that leaves no O or no metal, the most changed one is added, which is that within 4 Å whose 1s level the defect moves most, up or down. In, Ga and Zn count as bonded to O within 2.65, 2.35 and 2.5 Å, and to H within 2.45, 2.2 and 2.25, and H to O within 1.3.", "film's_making": "The film is modelled by 8 cubic, periodic and stoichiometric cells of 168 atoms, with no surface and no hydrogen of their own. A learned potential cooled each from a melt, at 3 K/ps from 1,900 to 700 K, at no pressure. r²SCAN relaxed the cells to zero pressure, though a cube keeps a shear stress of about 1 GPa, and aged them: it put a vacancy (neutral, and +2) or a proton at each O, or a hydride beside each metal atom, relaxed, undid that and relaxed again, and kept any form that was over 0.04 eV lower with no O–O or metal–metal bond. A wider search can still find lower ones. A sputtered or ALD film isn't made so, and its structure may differ.", "known_errors": "An initial-state shift can have the wrong sign beside a defect: in our first 450 or so defects, r²SCAN's hole added 0.4 to 1.0 eV at a hydroxyl, and took 0.3 to 1.0 eV from a metal with trapped electrons, 0.2 ± 0.1 from a hydride's metal and 0.1 ± 0.2 from an O beside a vacancy. Beside a charged defect that was alone, with no free carriers, the shifts would be roughly 0.2 eV higher for each positive charge and lower for each negative one, which can be 100% of them, and that isn't added. The few drawn atoms leave the zero of the shifts with a hole unsure by about 0.04 eV, or 8% of a shift of 0.5 eV. In five defects' cells, a cutoff of 600 eV or four k-points moved r²SCAN's shifts by at most 0.01 eV, or 2% of their mean size. Between gases, such shifts were within about 5% of those of PySCF with all electrons, though each metal had only two or three gases. No larger cell was tried, and no second code has repeated a film.", "lab_check": "Against hydroxyls' measured O 1s shifts in eight crystalline hydroxides and oxyhydroxides, r²SCAN's were 14% (0.16 eV) off on average, mostly too small, which passes our bar of 25%. LAK's and HSE06's were 12% off. In amorphous InGaZnO₄, ZnGa₂O₄ and ZnAl₂O₄, seven separations of O 1s from a metal's line, less the same in that metal's own oxide, were 92% (0.23 eV) off in r²SCAN, which misses that bar, though the sources themselves scatter by 0.1 to 0.3 eV. The shifts of metal–metal bonds in GaSe and InSe had the right sign and were 33% too small, but are too few for a test. No shift at a vacancy or a hydride was checked.", "series": "XPS shifts: oxygen vacancies in amorphous InGaZnO₄ (cooled at 3 K/ps)", "cell": {"name": "cell 8, site 120", "atoms_with_no_defect": "In24 Ga24 Zn24 O96", "side_Å": 12.8, "film's_density_g/cm³": 5.88}, "charge": "+2", "metals_about_the_vacant_site_in_the_perfect_film": "InGaZn2", "atoms_within_4_Å_of_the_defect_or_described_below,_by_their_numbers_in_this_cell,_xyz_in_Å": "the vacant site: 0.00 0.00 0.00; Ga 31: 0.68 -1.71 -0.54; O 97: 1.85 -0.77 0.59; In 13: 0.87 0.63 1.82; O 92: -0.90 -2.10 0.39; O 111: -0.45 -1.36 -1.97; O 104: 1.39 2.08 0.32; Zn 59: -1.98 -0.76 1.37; Zn 57: 0.07 2.27 -1.14; O 79: -1.19 0.83 2.19; O 76: -1.52 2.41 -0.08; O 75: 0.60 1.40 -2.73; O 147: 1.05 -1.28 2.98; O 81: 1.92 -2.93 -1.07; In 3: -0.49 -0.25 -3.65; In 22: -2.16 -2.53 -1.71; O 127: -3.71 -0.51 0.48; Ga 25: 2.71 -1.91 2.03", "atoms": [{"line": "O 1s of atom 97", "is": "the most changed O within 4 Å", "neighbours_(and_how_many_O_each_metal_has)": "Ga at 1.88 Å (4 O), Ga at 2.03 Å (5 O), In at 2.12 Å (5 O)", "from_the_defect_Å": 2.09, "in_the_perfect_film": "Ga at 1.89 Å (5 O), Zn at 1.95 Å (4 O), In at 2.16 Å (6 O)", "moved_from_there_Å": 1.2, "initial-state_shift_in_r²SCAN_eV": 0.42, "of_which_the_change_from_the_perfect_film_eV": 1.07, "shift_with_the_hole_eV": {"r²SCAN": 0.35, "LAK": 0.36, "HSE06": 0.38}}, {"line": "In 3d of atom 13", "is": "the most changed metal within 4 Å", "neighbours": "O at 2.05, 2.10, 2.12, 2.15 and 2.25 Å; nearest metal Ga at 3.02 Å", "from_the_defect_Å": 2.12, "in_the_perfect_film": "O at 2.09, 2.14, 2.16, 2.21, 2.22 and 2.22 Å; nearest metal Ga at 3.00 Å", "moved_from_there_Å": 0.15, "initial-state_shift_in_r²SCAN_eV": 0.26, "of_which_the_change_from_the_perfect_film_eV": 0.66, "shift_with_the_hole_eV": {"r²SCAN": 0.26, "LAK": 0.25, "HSE06": 0.29}}], "other_atoms_within_4_Å": {"columns": "the atom (and its neighbours), its distance from the defect in Å, its initial-state shift in r²SCAN, and the change in that from the perfect film, in eV", "rows": ["Ga 31 (4 O) 1.91 0.33 0.36", "O 92 (In2GaZn) 2.32 0.33 0.28", "O 111 (In2Ga) 2.44 0.47 0.17", "O 104 (InGaZn, was InGaZn2) 2.52 0.74 0.34", "Zn 59 (4 O, was 5 O) 2.53 0.37 0.31", "Zn 57 (4 O) 2.54 0.57 0.61", "O 79 (In2GaZn) 2.63 0.58 0.50", "O 76 (InGaZn) 2.85 -0.04 0.17", "O 75 (In3Zn) 3.13 0.22 -0.06", "O 147 (In2Ga2) 3.41 0.00 0.04", "O 81 (GaZn2) 3.66 -0.18 -0.32", "In 3 (5 O) 3.69 -0.01 -0.04", "In 22 (5 O) 3.74 0.43 0.30", "O 127 (Ga2Zn) 3.78 0.34 0.07", "Ga 25 (5 O) 3.89 0.34 0.47"]}, "initial-state_shifts_in_r²SCAN_of_the_cell's_95_O": {"mean_change_from_the_perfect_film_of_the_10_within_4_Å_eV": 0.23, "greatest_eV": {"here": 0.8, "at_the_same_sites_in_the_perfect_film": 0.76}, "number_over_+0.8_eV": {"here": 0, "at_the_same_sites_in_the_perfect_film": 0}}, "rough_addition_to_the_shifts_beside_the_defect_if_it_were_alone,_with_no_background_or_free_carriers,_as_a_point_charge_in_the_film's_calculated_static_permittivity_eV": 0.41, "mean_seconds_for_one_hole_on_16_vCPUs,_with_the_last_two_starting_from_r²SCAN's_orbitals": {"the start in PBEsol": 272, "r²SCAN": 500, "LAK": 510, "HSE06": 2442}, "run_times": ["r²SCAN ground state, with core levels and field gradients, in VASP, 2 runs (167 to 168 atoms): 505 to 799 s each on 16 vCPUs (AMD EPYC, Intel Xeon).", "single points with a core hole in r²SCAN, then LAK, then HSE06, in VASP, 2 runs (167 atoms): 3,513 to 3,940 s each on 16 vCPUs (AMD EPYC).", "LAK ground state, with core levels and field gradients, in VASP (167 atoms): 800 s on 16 vCPUs (Intel Xeon).", "HSE06 ground state, with core levels and field gradients, in VASP (167 atoms): 3,294 s on 16 vCPUs (AMD EPYC)."]}